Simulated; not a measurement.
{"formula": "NaNd2OsO6", "space_group": "P2_1/c", "property": "magnetic ordering temperature, exchange couplings and magnons", "method": {"name": "r²SCAN fit to collinear orders' energies, with a classical Monte Carlo", "program": "Our DFT code and UppASD 6.0.2", "known_error": "On insulators in our tests, it came within a quarter of the measured ordering temperature for 8 of 17, and was mostly too high."}, "notes": ["These values belong to the calculated collinear order, which may well not be the real one, and another order would have others.", "The couplings are from the energies of collinear orders, with the relaxed crystal held. 17 runs were made, in cells of up to 40 atoms. The k-meshes have 16 to 36 points.", "The model leaves out anisotropy, which can hold a collinear order against a small gain.", "The Curie–Weiss temperature is much rougher than an ordering temperature, and can have the wrong sign where couplings compete.", "A coupling's neighbours are the number of such pairs that an atom of its first site has, on average.", "With the same couplings, quantum spins S would have mean-field and Curie–Weiss temperatures (S + 1)/S times as large as these classical ones.", "The values leave out spin–orbit coupling.", "The remaining notes are on the crystal's structure and ground state.", "Nd is calculated as trivalent, with its 4f electrons held in the core, so their moment and levels are left out. Its PAW file is pslibrary's, regenerated with an added f projector that was set by agreement with VASP.", "With spin–orbit coupling a gap in r²SCAN is usually too narrow, so it needn't be nearer the real one than the gap without.", "The ground state's values with spin–orbit coupling are our DFT code's without it, plus the changes that VASP finds in r²SCAN, since our DFT code can't add it with our PAW files that hold 4f electrons in the core.", "The magnetic orders were compared without spin–orbit coupling, which is strong on Os, and can change which is lowest.", "r²SCAN can choose the wrong magnetic order, or give one to a crystal that really has none."], "caution": "Some of these results are doubtful; see the notes after them.", "values": {"neel_temperature_without_4f_moments_K": null, "mean_field_temperature_without_4f_moments_K": null, "curie_weiss_temperature_without_4f_moments_K": -76, "model_keeps_the_order": false, "magnon_bandwidth_meV": null, "mean_spins_with_what_they_induce_μB": {"Os": 3.0}, "chief_couplings": [{"pair": "Os–Os", "distance_Å": 5.52, "neighbours": 2, "spins": "parallel", "J_meV": -0.1}, {"pair": "Os–Os", "distance_Å": 5.64, "neighbours": 4, "spins": "opposed", "J_meV": -1.51}, {"pair": "Os–Os", "distance_Å": 5.71, "neighbours": 4, "spins": "opposed", "J_meV": -1.7}, {"pair": "Os–Os", "distance_Å": 5.94, "neighbours": 2, "spins": "parallel", "J_meV": -3.12}, {"pair": "Os–Os", "distance_Å": 8.11, "neighbours": 2, "spins": "parallel", "J_meV": -0.15}]}, "structure": {"cell": {"a": 5.52, "b": 5.935, "c": 9.6, "beta": 124.08}, "sites": [["Na", "2a", 0, 0, 0], ["Nd", "4e", 0.2259, 0.0716, 0.7471], ["Os", "2d", 0.5, 0, 0.5], ["O", "4e", 0.1564, 0.1742, 0.4486], ["O", "4e", 0.2678, 0.7189, 0.433], ["O", "4e", 0.3864, 0.0481, 0.2684]], "relaxed_in": "r²SCAN", "starting_structure": "a measured one from the Crystallography Open Database"}, "measured": ["The measured magnetic order of its Nd atoms is antiferromagnetic, type I for Os, with canted Nd moments, at 4 K, by neutron diffraction, on a powder (Aczel et al., arXiv:1304.6687, 2013). The calculation holds the 4f electrons of Nd in the core, and so leaves out their moments.", "The measured Néel temperature of its Nd atoms is about 16 K, by neutron diffraction, on a powder (Aczel et al., arXiv:1304.6687, 2013). The calculation holds the 4f electrons of Nd in the core, and so leaves out their moments.", "A real order can be non-collinear, or repeat over a longer distance than any of the few arrangements that are calculated."], "ground_state": {"method": "r²SCAN", "program": "our DFT code", "energy_above_hull_meV_per_atom": 0, "magnetic_order_without_4f_moments": "antiferromagnetic"}, "notes_on_the_results": {"notes": ["They are fitted to E = −Σ J e·e over pairs of unit vectors, so a positive J favours parallel spins. There are 6 couplings, out to 8.1 Å, which take in those of longer bonds. Of the couplings, 1 is too small to tell from none, and taken as none. The fit misses the energies by 0.08 meV per spin, where those energies span 13 meV per spin. The 4f spins of Nd are left out, since those electrons are held in the core. So these results are for the other spins alone. In the real crystal the 4f spins couple to those, which can change the order, its temperature and its magnons, most where the other spins' own couplings are weak.", "All of one atom's couplings add up to: Os +6.09 meV. In such a sum each counts as positive where it favours this order. In the model, parallel spins lie 13 meV per spin above this order, with the structure held.", "Cooled in UppASD, the model ends in a spiral or canted state, 1.7 meV per spin below this order. That gain is 35.8% of the cooled state's energy. In that state the Os–Os pairs at 5.71 Å that are opposed in this order have a mean cosine of −0.50, and the Os–Os pairs at 5.94 Å that are parallel in this order have a mean cosine of −0.50.", "In a classical Monte Carlo (UppASD) the cooled state orders at 20 K, against 37 K in mean field. Since that state isn't the collinear order that was calculated, neither of its temperatures is given as a value.", "The remaining notes are on the crystal's structure and ground state.", "The ground state's band edges weren't searched for again with spin–orbit coupling, so its gap with that may be too wide.", "Without a U, the gap in r²SCAN of a compound with moments on an open d shell can be several times too narrow."]}, "run_times": {"this_property": ["Our DFT code, r²SCAN single point, 16 runs (spin-polarised): from 11 s (20 atoms, 36 k-points) to 26 s (40 atoms, 16 k-points) on 16 vCPUs (AMD EPYC), summing to 4.7 min.", "Our DFT code, r²SCAN single point (20 atoms, 36 k-points, spin-polarised): 19 s on 4 vCPUs (AMD EPYC).", "UppASD, classical Heisenberg Monte Carlo temperature scan with the model's ground state (2 spins and 14 couplings per cell, supercells of some thousands of spins): 16 s on 16 vCPUs (Intel Xeon).", "Together these used 80 vCPU-minutes."]}}